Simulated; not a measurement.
{"step": "TaH* → Ta* + H*", "face": "TaSi₂(10-12)", "about": "Part of a network of reactions for the thermal atomic layer deposition of TaSi2 on itself. The slab was cut from the crystal at rev-vdW-DF2's lattice (a = 4.800, c = 6.586 Å), and is 7.6 Å thick, with its lowest 52% of atoms held and Si outermost. In rev-vdW-DF2 it had the lowest surface energy of 24 endings of 6 low-index faces that aren't polar, each in its smallest cell, at chemical potentials midway between those of the film's equilibria with its two neighbouring solids. In rev-vdW-DF2's tests of this slab with Cl, CO and an adatom, a finer k-mesh than the energies' moved an energy of adsorption by up to 0.009 eV (0.6%), a wider cell (where the site was the same) by 0.01 eV (0.7%), and more held layers by 0.06 eV (3.8%), where the percentages are of those energies' mean size.", "method": "Plane-wave PAW DFT in our DFT code. rev-vdW-DF2 made the structures and vibrations, from starts that learned potentials proposed, and r²SCAN+rVV10, optB88-vdW and RPBE are single points on those structures. optB88-vdW is close kin to rev-vdW-DF2, so their agreement shows little, and RPBE has no dispersion, so it binds large fragments too weakly. A star marks what is adsorbed. Each fragment is alone in its cell on a clean face, where a film that grows is crowded and rough. Energies are electronic, with no zero-point energy unless they say so. The slab is Ta27Si60, with its lowest 45 atoms held, in a cell of 1.53 nm² by 22.5 Å, with a dipole correction. Its k-mesh is 2×2 shifted for structures and 3×3 shifted for energies, which are extrapolated from a Gaussian smearing of 0.2 eV. Each energy had a search for lower electronic states. rev-vdW-DF2's also tested for a magnet, and the other methods have spin only where it found one. Wavenumbers are with the slab held still, so by the reduced mass the stretch of a bond to one of its atoms is too low, by up to about half where that atom is much the lighter. Reactants and products are each at their lowest found, and apart, from runs that aren't among those timed here. Atoms count as bonded within 1.22 times the sum of their covalent radii plus 0.1 Å, and hollows of different stacking aren't told apart.", "search": "The learned potential PET-MAD began 18 scans and 40 guesses with the bonds half made, and refined the lowest, which it also tried at 24 other places. Another learned potential climbed from 32 copies of the lowest tops. DFT tried 2 of the lowest paths, and a lower one may exist. Moves between sites and conformers are taken to be faster than the step. One calculator jumped between all these structures, which is the likely cause of any warning on its trajectory's energy.", "known_errors": ["Against 15 barriers of small molecules on Ru, Rh, Ir and NiAl, derived from measurements (three are those of functionals that match molecular beams, one of them RPBE), the mean absolute error was 0.41 eV (46% of the mean size) in rev-vdW-DF2, 0.50 (55%) in r²SCAN+rVV10, 0.35 (39%) in optB88-vdW and 0.16 (18%) in RPBE. On average rev-vdW-DF2 put the 7 from the gas 0.56 eV (77%) too low, the 5 splittings on the surface 0.29 eV (31%) too low and the 3 recombinations 0.28 eV (22%) too high. In rev-vdW-DF2, 29 differences between them of over 0.2 eV (0.87 on average) were 58% off, and 86% had the right sign. So rev-vdW-DF2 missed our pass mark (0.2 eV and 25%, with differences under 50% off and 85% right in sign). RPBE met it. Trends between faces are barely tested. No measured case had a halogen, a precursor or a large ligand, or was on Mo or a silicide.", "In all 26 whole reactions that were checked against tabulated enthalpies (of metal halides, carbonyls and RuO₄), all four methods put the way from the gaseous precursor to the film too far uphill, by a mean 1.6 to 1.9 eV a molecule (47% to 57% of the mean size). Their spread doesn't show this error, and how it's shared among the steps is unknown.", "A random 162 steps were searched again on PET-MAD alone, about three times as hard and from another seed. In rev-vdW-DF2 its top was over 0.1 eV lower (about 14% of a typical barrier) in 24, and that much higher in 11. Only 10 of the lower ones were converged saddles that lead to the products, and those were at most 0.5 eV lower.", "As a test of the program alone, VASP made r²SCAN+rVV10 single points on the same structures for 1099 steps of smaller fragments without spin. Its barriers differed from our DFT code's by a mean 0.004 eV (0.6% of their mean size), and by at most 0.03."], "outcome": "The top is a saddle that was converged on DFT's forces, with a negative curvature along its mode. DFT relaxations from its two sides gave the structures before and after it. Those could stop at 0.05 eV/Å, so either may be a shelf and no true minimum.", "top_above_the_reactants_eV": {"rev-vdW-DF2": 0.52, "r²SCAN+rVV10": 0.54, "optB88-vdW": 0.53, "RPBE": 0.33, "range": "0.21 eV, 44% of their mean size (0.02 eV without RPBE)"}, "reaction_energy_eV": {"rev-vdW-DF2": 0.24, "r²SCAN+rVV10": 0.19, "optB88-vdW": 0.3, "RPBE": 0.12, "range": "0.18 eV, 85% of their mean size (0.11 eV without RPBE)", "signs": "agree"}, "rates": {"about": "By transition-state theory, at kT/h over the highest in free energy of the top and the two sides, with no tunnelling, diffusion or count of equivalent paths. Where two fragments meet, a constant is per site, and is to be multiplied by both coverages. The adsorbate's atoms vibrate harmonically on a rigid slab, with imaginary modes and those under 50 cm⁻¹ raised to that, which understates the entropy of what is loosely bound.", "°C": [200, 300, 400], "forward": {"rev-vdW-DF2_zero_point_change_to_the_top_eV": -0.04, "rev-vdW-DF2_prefactor_over_the_top_at_300_°C_per_s": "7.6e+12", "log10_rate_constant_per_s": {"rev-vdW-DF2": [7.7, 8.7, 9.3], "r²SCAN+rVV10": [7.4, 8.4, 9.1], "optB88-vdW": [7.5, 8.5, 9.2], "RPBE": [9.7, 10.3, 10.7], "range": [2.3, 1.9, 1.6], "range_without_RPBE": [0.3, 0.3, 0.2]}}, "backward": {"rev-vdW-DF2_zero_point_change_to_the_top_eV": -0.03, "rev-vdW-DF2_prefactor_over_the_top_at_300_°C_per_s": "7.9e+12", "log10_rate_constant_per_s": {"rev-vdW-DF2": [10.2, 10.7, 11.1], "r²SCAN+rVV10": [9.4, 10.1, 10.6], "optB88-vdW": [10.7, 11.1, 11.4], "RPBE": [10.9, 11.3, 11.6], "range": [1.5, 1.2, 1.0], "range_without_RPBE": [1.3, 1.0, 0.8]}}}, "in_rev-vdW-DF2": {"apart": {"TaH*": "Ta to 3 Si and 3 Ta; H to 1 Ta", "Ta*": "Ta to 5 Si and 2 Ta", "H*": "H to 1 Si and 1 Ta"}, "along_the_path": {"before": {"eV_against_the_top_on_the_structures_mesh": -0.2, "parting_Ta1–H2_Å": 1.93, "bonded": "Ta to 5 Si and 2 Ta; H to 1 Si"}, "top": {"eV_against_the_top_on_the_structures_mesh": 0.0, "parting_Ta1–H2_Å": 2.72, "bonded": "Ta to 5 Si and 2 Ta; H to 1 Si"}, "after": {"eV_against_the_top_on_the_structures_mesh": -0.05, "parting_Ta1–H2_Å": 3.33, "bonded": "Ta to 5 Si and 2 Ta; H to 1 Si"}}, "at_the_top": {"bonds_to_the_slab_Å": {"Ta1–Si(s)": [2.44, 2.51, 2.63, 2.64, 2.64], "Ta1–Ta(s)": [2.98, 3.13], "H2–Si(s)": [1.56]}, "bader_charge_e": 0.0, "bader_charges_e": {"Ta1": 0.62, "H2": -0.62}, "work_function_eV": {"clean": 4.94, "with_it": 4.64}, "d_band_centre_of_the_bonded_atoms_when_clean_eV": 0.62, "largest_move_of_a_slab_atom_Å": 0.44, "wavenumbers_cm-1": "305i 112 146 160 565 1765", "structure_Å": "Ta1 0.00 0.00 0.75; H2 -0.13 -2.56 1.66; Si(s) -0.12 0.13 -1.69; Ta(s) 0.64 2.67 -0.76; Ta(s) -2.46 -0.80 -0.72; Si(s) 1.69 -1.44 -0.68; Si(s) 2.38 0.89 0.06; Si(s) -0.57 -2.51 0.17; Si(s) -1.77 1.67 0.12"}}, "notes_on_the_results": {"doubts": ["TaH* moves an atom of the slab by 1.32 Å, so it doesn't simply lie on the face as that was cut."]}, "run_times": ["a search for a fragment's poses with the learned potential PET-MAD (89 atoms): 155 s on 16 vCPUs (AMD EPYC).", "a search for a step's saddles with the learned potential PET-MAD (89 atoms): 484 s on 16 vCPUs (Intel Xeon).", "rev-vdW-DF2 search for a saddle and its ends in our DFT code, with the learned potential PET-MAD choosing the steps (89 atoms): 1,601 s on 16 vCPUs (Intel Xeon).", "rev-vdW-DF2 relaxation of a slab in our DFT code (87 atoms): 36 s on 16 vCPUs (AMD EPYC).", "rev-vdW-DF2 single point on a slab in our DFT code, with a search for lower electronic states, 3 runs (87 to 89 atoms): 24 to 419 s each on 16 vCPUs (AMD EPYC, Intel Xeon).", "r²SCAN+rVV10 single point on a slab in our DFT code, with a search for lower electronic states, 2 runs (87 to 89 atoms): 109 to 237 s each on 16 vCPUs (AMD EPYC).", "optB88-vdW single point on a slab in our DFT code, with a search for lower electronic states, 2 runs (87 to 89 atoms): 45 to 55 s each on 16 vCPUs (AMD EPYC).", "RPBE single point on a slab in our DFT code, with a search for lower electronic states, 2 runs (87 to 89 atoms): 39 to 128 s each on 16 vCPUs (AMD EPYC, Intel Xeon).", "searches for saddles and their ends with a learned potential, and not DFT (89 atoms): 23 s on one shared H100.", "rev-vdW-DF2 force constants of an adsorbate by finite differences in our DFT code (89 atoms): 206 s on 16 vCPUs (AMD EPYC)."]}